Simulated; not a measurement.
{"reaction": "[SnF(OH)₅]²⁻ + HF ⇌ [SnF₂(OH)₄]²⁻ + H₂O", "what": "Exchange of hydroxide, oxide or water for HF, to give Sn(IV) with 2 × fluoride, at a net charge of −2", "ligand": {"name": "fluoride", "as_a_neutral_molecule": "HF", "SMILES_without_its_movable_protons,_and_with_its_donors_numbered": "[F-:1]"}, "about": "An equilibrium in water at 25 °C and infinite dilution, of the sort that decides what wet etches, cleans and polishes dissolve and keep in solution. A complex here has one central atom, and is given in its lowest form found, with whatever number of bound waters that has. Ions and ligands are crossed to fill series, so many of these species would really precipitate, polymerise or react further, or form too slowly to be seen, and none of that is considered.", "series": ["Exchange of hydroxide, oxide or water for HF, to give M(IV) with 2 × fluoride, at a net charge of −2", "Exchange of hydroxide, oxide or water for L, with a charge of 0, to give Sn(IV) with 2 × L, at a net charge of −2", "Exchange of hydroxide, oxide or water for HF, to give Sn(IV) with n × fluoride, at a net charge of −2", "Exchange of hydroxide, oxide or water for HF, to give Sn(IV) with 2 × fluoride, at a net charge of q"], "method": {"solvent": "There are two models of the water, both inside a continuum. The fuller one gives each solute 12 explicit outer waters, beyond any that are bound to its centre. The other has no outer waters. The continuum has no hydrogen bonds, and hydrates small or highly charged ions too weakly, so without outer waters a reaction that neutralises charge is often too favourable by many powers of ten.", "structures": "The learned potential OrbMol-v2, with a cheap continuum and corrections from DFT, searched the number of bound waters, the donors, the protons' places, the shape and the conformation. The lowest forms were then relaxed in B3LYP-D4 by PySCF, in C-PCM water with SMD's radii, with def2-SVP on H to F, def2-TZVP on heavier atoms (less the main groups' f functions), and diffuse functions on N, chalcogens and halogens. They were ranked by their free energy in ωB97M-V, the main method, less 8 kJ/mol for each bound water, which is our estimate of its gain from outer waters. The lowest was given outer waters, as were any close second and any likely form with one or two more bound waters, which may last only among outer ones. The lowest of those was then taken, by that method and the potential's vibrations, or by DFT's own where those were in doubt. It's used in every method. The model with no outer waters uses the form from which that cluster was begun, which needn't be its own lowest. Except under its clusters, a species is described below as it is with no outer waters.", "outer_waters": "The learned potential searched about 250 arrangements of the outer waters on that form, and B3LYP-D4 relaxed the whole of the likeliest cluster in which the solute keeps its protons and ligands. Its vibrations are from one-sided differences of DFT's forces, less the potential's estimate of their anharmonic error. A solute X has the chemical potential of X(H₂O)₁₂, less that of (H₂O)₁₂ at a twelfth of the liquid's concentration. One minimum so stands for the liquid's many arrangements. Bound waters may come off as it relaxes, which leaves more than 12 outer ones, and those further ones are subtracted at water's own chemical potential. The solute's conformation isn't searched again among the waters, so it may keep an inner hydrogen bond that they would really open. A free ligand, or an ion with only water's ligands, usually has the mean of two or three independent searches. Any CCSD(T) value with outer waters is ωB97M-V's, plus what CCSD(T) changes in the reaction without them, in which each proton is for this counted as H₃O⁺ less H₂O. There is none if a species has another form among the waters.", "free_energies": "All methods share the terms for nuclear motion: a rigid rotor with B3LYP-D4's unscaled harmonic vibrations, from differences of its forces, with Grimme's free-rotor entropy for modes under about 100 cm⁻¹. Small imaginary wavenumbers, which waters' nearly free turns often give, count as real. The terms include the spin's multiplicity and the symmetry number, which for a complex and its clusters is that of its donors on the nearest ideal polyhedron, halved if it's chiral and its ligand isn't. A linear complex has the whole molecule's, if that is larger. Other forms, conformers and orbital degeneracy aren't counted. Solutes are at 1 mol/L, and water is the pure liquid.", "energies": "Final energies are single points by PySCF, in the def2-TZVPD basis with density fitting, in SMD's continuum of water at 25 °C, with SMD18's radii for Br and I and at least 2 Å for each metal. Elements past Kr have def2's scalar-relativistic core potentials, and there is no other relativity, no spin–orbit coupling and no counterpoise correction. The second continuum is C-PCM, with 1.2 times the van der Waals radii (1.32 Å for H, and at least 2.4 Å for metals) and no surface tensions. The values in a vacuum are on the same structures. There most ions with two or more negative charges don't bind their last electrons, which only the basis holds in. CCSD(T) is a composite estimate of its basis limit in a vacuum, with ωB97M-V's solvation energy added: Hartree–Fock in quadruple zeta, MP2's correlation extrapolated from triple and quadruple zeta (both by PySCF), and Psi4's DLPNO-CCSD(T) less its local MP2 in triple zeta, with its normal cut-offs, but for a tight one on pairs and looser ones on triples. The bases are jun-cc-pV(n+d)Z for H, B to F and Al to Cl, cc-pwCVnZ for the d block, and aug-cc-pwCVnZ less its highest diffuse shell for the heavier p block, with core potentials from Cu on. The d block's outer cores and the heavier p block's d shells are correlated, and other cores are frozen. On 14 small reactions of ours, the local approximation was 0.014 eV (0.6% of their mean size) from canonical CCSD(T) on average, and at most 0.04 eV (3%), and bound every complex a little too weakly.", "water": "With outer waters, a water molecule's chemical potential is the step from (H₂O)₁₂ to (H₂O)₁₃, by the means of about 16 searches of each. Without them, it's that of one molecule in the continuum, at 55.34 mol/L.", "properties": "Charges, spins and Wiberg's bond orders are of ωB97M-V's orbitals in SMD, in intrinsic atomic orbitals that are built on the free atoms' Hartree–Fock orbitals. The frontier levels are that calculation's too, where the lowest empty one is often a diffuse state, and the dipole is about the centre of mass.", "tests": "Of 464 species that were searched again with twice the starts, 13 came out over 14 kJ/mol lower with outer waters, which is 2.5 powers of ten in a constant, and 13 as much higher. The largest fall was 25 kJ/mol. Of 925 searches of outer waters on ions that had several, 1 ended over 25 kJ/mol above their middle one, or the lower of two. Such a stray is left out, but wouldn't be noticed in a complex with a ligand, which nearly always has only one. In 189 reactions with no outer waters, ωB97M-V/def2-QZVPPD was 2.9 kJ/mol from the main method on average (4.2% of their free energies' mean size). In 189 reactions with no outer waters, ωB97M-V by Psi4 was 0.9 kJ/mol from the main method on average (1.3% of their free energies' mean size).", "runs": "The runs below include those on rival forms, whose warnings needn't apply to the forms that are used."}, "results": [{"model": "with 12 outer waters", "equation": "[SnF(OH)₅]²⁻ + HF ⇌ [SnF₂(OH)₄]²⁻ + H₂O", "known_error": "We found too few measured constants of this sort to check it. As a rough guide, this is the check of our binding constants. Against 553 binding constants that were measured, or follow from measured constants, ωB97M-V's values with 12 outer waters were 2.5 powers of ten off on average (50% of their mean size), with a mean error of +1.8.", "scatter": "Independent searches of one solute's outer waters scatter by about 6 kJ/mol, which here is a standard deviation of about 1.5 in the value.", "log₁₀ K of exchange": {"ωB97M-V": 6.8, "PBE0-D3(BJ)": 5.4, "r²SCAN-D4": 5.0, "CCSD(T)": 6.4}, "agreement": "The 4 methods agree in sign, and span 1.8, or 26% of ωB97M-V's value. They share the structures and the model of the water, whose errors aren't in that spread."}, {"model": "with no outer waters", "equation": "[SnF(OH)₅]²⁻ + HF ⇌ [SnF₂(OH)₄]²⁻ + H₂O", "known_error": "We found too few measured constants of this sort to check it. As a rough guide, this is the check of our binding constants. Against 553 binding constants that were measured, or follow from measured constants, ωB97M-V's values with no outer waters were 9.3 powers of ten off on average (185% of their mean size), with a mean error of +9.3.", "log₁₀ K of exchange": {"ωB97M-V": 10.6, "PBE0-D3(BJ)": 10.5, "r²SCAN-D4": 10.9, "LC-ωPBE-D3(BJ)": 11.0, "CCSD(T)": 10.2}, "agreement": "The 5 methods agree in sign, and span 0.8, or 8% of ωB97M-V's value. They share the structures and the model of the water, whose errors aren't in that spread.", "in_another_continuum": {"ωB97M-V in C-PCM": 11.6}}], "free_energy's_parts_kJ_per_mol": {"ωB97M-V energy in a vacuum": -70.7, "ωB97M-V SMD solvation": 0.8, "B3LYP-D4 nuclear motion, with spin and symmetry": 9.6, "total with no outer waters": -60.3, "ωB97M-V change to the model with outer waters": 21.8, "total with 12 outer waters": -38.6}, "species": [{"species": "[SnF(OH)₅]²⁻", "spin": "singlet", "coordination_number": 6, "shape": "octahedral", "opposite_each_other": ["F and OH", "OH and OH", "OH and OH"], "bonds_to_the_centre": [{"donor": "F", "B3LYP-D4_lengths_Å": [2.076], "ωB97M-V_bond_orders": [0.39]}, {"donor": "OH", "B3LYP-D4_lengths_Å": [2.073, 2.08, 2.083, 2.087, 2.087], "ωB97M-V_bond_orders": [0.52, 0.52, 0.5, 0.51, 0.51]}], "ωB97M-V_charges_e": {"Sn": 1.94, "F": -0.73, "OH, on average": -0.64}, "most_positive_proton": {"on": "O", "ωB97M-V_charge_e": 0.375, "B3LYP-D4_bond_length_Å": 0.969}, "ωB97M-V_levels_eV": {"highest filled": -10.017, "lowest empty": 0.597}, "ωB97M-V_dipole_D": 4.39, "ωB97M-V_SMD_solvation_energy_kJ_per_mol": -916.9, "CCSD_T1_diagnostic": 0.0157, "B3LYP-D4_zero_point_energy_kJ_per_mol": 169.4, "symmetry_number": 4, "searched": {"relaxations by the learned potential": 264, "constitutions ranked by DFT": 5, "forms that DFT began to relax": 5}, "its_clusters_with_outer_waters": [{"hydrogen_bonds_given_to_the_outer_waters": 4, "hydrogen_bonds_taken_from_them": 10, "ωB97M-V_charge_on_them_e": -0.71, "B3LYP-D4_bonds_to_the_centre_Å": {"F": [2.064], "OH": [2.048, 2.085, 2.088, 2.089, 2.099]}, "ωB97M-V_chemical_potential_less_that_with_no_outer_waters_kJ_per_mol": -31.6}]}, {"species": "HF", "spin": "singlet", "most_positive_proton": {"on": "F", "ωB97M-V_charge_e": 0.511, "B3LYP-D4_bond_length_Å": 0.936}, "ωB97M-V_most_negative_donor's_charge_e": -0.51, "ωB97M-V_levels_eV": {"highest filled": -14.327, "lowest empty": 2.126}, "ωB97M-V_dipole_D": 2.17, "ωB97M-V_SMD_solvation_energy_kJ_per_mol": -17.9, "CCSD_T1_diagnostic": 0.01, "B3LYP-D4_zero_point_energy_kJ_per_mol": 23.4, "symmetry_number": 1, "searched": {"relaxations by the learned potential": 88, "constitutions ranked by DFT": 1, "forms that DFT began to relax": 1}, "its_clusters_with_outer_waters": [{"hydrogen_bonds_given_to_the_outer_waters": 1, "hydrogen_bonds_taken_from_them": 2, "ωB97M-V_charge_on_them_e": 0.17, "ωB97M-V_chemical_potential_less_that_with_no_outer_waters_kJ_per_mol": -12.1}, {"hydrogen_bonds_given_to_the_outer_waters": 1, "hydrogen_bonds_taken_from_them": 1, "ωB97M-V_charge_on_them_e": 0.16, "ωB97M-V_chemical_potential_less_that_with_no_outer_waters_kJ_per_mol": -9.1}, {"hydrogen_bonds_given_to_the_outer_waters": 1, "hydrogen_bonds_taken_from_them": 2, "ωB97M-V_charge_on_them_e": 0.17, "ωB97M-V_chemical_potential_less_that_with_no_outer_waters_kJ_per_mol": -8.6}]}, {"species": "[SnF₂(OH)₄]²⁻", "spin": "singlet", "coordination_number": 6, "shape": "octahedral", "opposite_each_other": ["F and OH", "F and OH", "OH and OH"], "bonds_to_the_centre": [{"donor": "F", "B3LYP-D4_lengths_Å": [2.06, 2.06], "ωB97M-V_bond_orders": [0.41, 0.41]}, {"donor": "OH", "B3LYP-D4_lengths_Å": [2.064, 2.069, 2.07, 2.079], "ωB97M-V_bond_orders": [0.54, 0.52, 0.53, 0.51]}], "ωB97M-V_charges_e": {"Sn": 1.97, "F, on average": -0.72, "OH, on average": -0.63}, "most_positive_proton": {"on": "O", "ωB97M-V_charge_e": 0.377, "B3LYP-D4_bond_length_Å": 0.969}, "ωB97M-V_levels_eV": {"highest filled": -10.093, "lowest empty": 0.584}, "ωB97M-V_dipole_D": 4.24, "ωB97M-V_SMD_solvation_energy_kJ_per_mol": -903.3, "CCSD_T1_diagnostic": 0.0155, "B3LYP-D4_zero_point_energy_kJ_per_mol": 141.3, "symmetry_number": 2, "searched": {"relaxations by the learned potential": 264, "constitutions ranked by DFT": 6, "forms that DFT began to relax": 6}, "B3LYP-D4_harmonic_wavenumbers_cm⁻¹": "126 134 143 153 174 197 198 210 211 217 226 238 249 397 407 467 480 504 516 776 787 805 813 3796 3797 3802 3805", "B3LYP-D4_atoms_Å": "Sn 0.000 0.000 0.000; F -1.052 1.482 0.969; F -0.330 -1.179 1.657; O 0.152 1.148 -1.715; O 1.653 0.856 0.904; O 1.139 -1.575 -0.737; O -1.773 -0.706 -0.788; H 0.933 1.719 -1.648; H 2.430 0.321 0.681; H 1.378 -1.384 -1.657; H -2.149 -1.361 -0.181", "its_clusters_with_outer_waters": [{"hydrogen_bonds_given_to_the_outer_waters": 4, "hydrogen_bonds_taken_from_them": 10, "ωB97M-V_charge_on_them_e": -0.63, "B3LYP-D4_bonds_to_the_centre_Å": {"F": [2.056, 2.058], "OH": [2.048, 2.074, 2.075, 2.084]}, "ωB97M-V_chemical_potential_less_that_with_no_outer_waters_kJ_per_mol": -28.8}], "the_first_cluster's_B3LYP-D4_atoms_Å": "Sn 0.000 0.000 0.000; F -0.931 1.428 1.150; F -0.020 -1.219 1.658; O -0.047 1.265 -1.644; O 1.780 0.822 0.678; O 1.020 -1.528 -0.985; O -1.843 -0.716 -0.537; H 0.563 2.012 -1.509; H 2.520 0.211 0.488; H 1.003 -1.361 -1.947; H -2.033 -1.589 -0.127; O 0.351 -0.065 4.071; H 0.855 0.742 3.809; H 0.178 -0.516 3.214; O 2.008 -1.661 5.555; H 1.403 -1.078 5.030; H 1.727 -1.542 6.474; O 0.111 3.865 1.620; H -0.357 3.012 1.465; H 0.775 3.874 0.899; O -2.339 -3.318 0.438; H -3.006 -3.728 -0.133; H -1.470 -3.652 0.097; O 0.580 -0.421 -3.641; H 1.127 -0.071 -4.358; H 0.419 0.335 -3.014; O 0.155 -3.993 -0.451; H 0.159 -4.491 -1.282; H 0.490 -3.081 -0.690; O -2.314 1.762 -3.084; H -2.442 0.828 -3.348; H -1.489 1.701 -2.538; O -2.137 -1.125 -3.228; H -2.041 -1.018 -2.246; H -1.223 -1.008 -3.556; O 1.854 2.049 3.073; H 1.288 2.811 2.835; H 1.904 1.554 2.211; O -3.868 1.094 -0.746; H -3.509 1.506 -1.557; H -3.188 0.398 -0.562; O 3.559 -1.351 -0.118; H 4.126 -1.096 -0.860; H 2.661 -1.508 -0.521; O 1.892 3.227 -0.494; H 2.780 3.530 -0.736; H 2.014 2.343 -0.050"}], "run_times": ["a search by a learned potential (OrbMol-v2, with a cheap continuum), with single points by B3LYP-D4 in C-PCM water in PySCF, 4 runs (2 to 12 atoms): 18 to 73 s each on 8 vCPUs (AMD EPYC).", "relaxation of the likeliest forms by B3LYP-D4 in C-PCM water, in PySCF, 2 runs (11 to 12 atoms): 187 to 216 s each on 8 vCPUs (AMD EPYC).", "a search by a learned potential (OrbMol-v2, with a cheap continuum), with single points and forces by B3LYP-D4 in C-PCM water in PySCF, 2 runs (11 to 12 atoms): 85 to 118 s each on 8 vCPUs (AMD EPYC).", "relaxation of the likeliest forms by B3LYP-D4 in C-PCM water, in PySCF, 2 runs (2 to 3 atoms): 16 to 17 s each on 4 vCPUs (AMD EPYC).", "vibrations by B3LYP-D4 in C-PCM water, in PySCF, 4 runs (2 to 12 atoms): 5 to 316 s each on 4 vCPUs (AMD EPYC).", "def2-TZVPD single points in PySCF, in four functionals in SMD water, and in ωB97M-V also in C-PCM and a vacuum, 8 runs (2 to 12 atoms): 9 to 296 s each on 4 vCPUs (AMD EPYC, Intel Xeon).", "a search of outer waters by a learned potential (OrbMol-v2, with a cheap continuum), 5 runs (38 to 48 atoms): 374 to 916 s each on 32 vCPUs (AMD EPYC, Intel Xeon).", "relaxation with outer waters by B3LYP-D4 in C-PCM water, in PySCF, 5 runs (38 to 48 atoms): 313 to 855 s each on 16 vCPUs (AMD EPYC, Intel Xeon).", "vibrations with outer waters by B3LYP-D4 in C-PCM water, in PySCF, 7 runs (38 to 48 atoms): 856 to 1,436 s each on 32 vCPUs (AMD EPYC, Intel Xeon).", "def2-TZVPD single points in PySCF, in three functionals in SMD water, 2 runs (47 to 48 atoms): 836 to 981 s each on 16 vCPUs (AMD EPYC, Intel Xeon).", "def2-TZVPD single points in PySCF, in three functionals in SMD water, 3 runs (38 atoms): 551 to 857 s each on 8 vCPUs (AMD EPYC, Intel Xeon)."]}